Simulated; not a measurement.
{"formula": "EuOBr", "space_group": "P4/nmm", "property": "optical response and colour of a metal", "method": {"name": "r²SCAN+rVV10", "program": "dft", "known_error": "In our tests on 21 metals, its reflectance near 633 nm missed the measured one by 4 percentage points in the median, but by 19 to 28 in copper, TiN and AuAl₂, and in an earlier test by 38 in VN."}, "notes": ["The spectrum is that of independent particles, without local fields or spin–orbit coupling. The free electrons' damping isn't calculated, but taken as 0.1 eV. The transitions between bands are smeared by 0.1 eV, and their lifetimes, which would smooth peaks and dips, are left out.", "A reflectance is a flat surface's at normal incidence, and the colour is that of its mirror reflection in daylight. They and ε are means over polarisations. The film is free-standing and has that mean ε, and the sunlight is AM1.5G. The sphere is far smaller than the wavelength, and a value for a range is a mean over photon energy.", "These are the figures of the magnetic order that is given, and can change much with that order. The plasma energy and colour can be far off if the moments are false. Local fields would change ε most for light polarised perpendicular to its layers. r²SCAN+rVV10 misplaces the f levels of Eu, so the transitions from or to them are unreliable.", "The remaining notes are on the crystal's structure and ground state.", "r²SCAN can make the volume of a compound of divalent Eu 5% too small. It also binds trivalent Eu too weakly, by about 0.6 eV for each Eu atom beyond its usual error, in our test against measurement."], "caution": "Some of these results are doubtful; see the notes after them.", "structure": {"origin_choice": 2, "cell": {"a": 3.898, "c": 8.072}, "sites": [["Eu", "2c", 0.25, 0.25, 0.1483], ["O", "2a", 0.75, 0.25, 0], ["Br", "2c", 0.25, 0.25, 0.656]], "relaxed_in": "r²SCAN+rVV10", "starting_structure": "a measured one from the Crystallography Open Database"}, "values": {"unscreened_plasma_energy_of_free_electrons_eV": null, "polarisation_of_plasmon_and_onset": "none, as they are those of the mean ε", "lowest_plasmon_eV": null, "interband_onset_eV": null, "reflectance_percent": {"450 nm": 12, "550 nm": 12, "633 nm": 12, "650 nm": 11}, "permittivity_at_633_nm": {"ε1": 4.0, "ε2": 0.8}, "interband_ε2": {"0.5 eV": 5.3, "0.75 eV": 3.7, "1 eV": 2.2, "1.25 eV": 1.3, "1.5 eV": 1.1, "2 eV": 0.81, "3 eV": 0.5, "5 eV": 0.3}, "colour_CIELAB": {"L*": 41, "a*": 0, "b*": 0, "C*": 0}, "sunlight_absorbed_by_an_opaque_piece_percent": 87, "daylight_through_a_10_nm_film_percent": 89, "width_of_hyperbolic_range_eV": 0.0, "absorption_of_a_small_sphere_in_water_um2_per_um3": {"400 to 700 nm": 3.3, "700 to 1350 nm": 3.9}, "mean_interband_ε2_from_800_to_2500_nm": 2.5}, "ground_state": {"method": "r²SCAN+rVV10", "program": "dft", "energy_above_hull_meV_per_atom": 0, "magnetic_order": "ferromagnetic", "kind_of_order_is_decided_in_this_method": false}, "notes_on_the_results": {"notes": ["In this method it is a semimetal, whose few free carriers depend on how the Fermi level is smeared. Their plasma energy comes out about 0.4 eV (0.4 across c and 0.1 along c), which is too rough to count as a value, and the plasmon gets none either.", "Up to 8 eV, the mean ε₂ of the transitions between bands has a local peak of 6.3 at 7.2 eV. It is already over 1 at 0.3 eV, the lowest energy that is looked at, so no onset is given. But it falls under 1 higher up. Counting only energies below 5 eV, it stays there longest from 1.70 eV, and that stretch ends at 5.21 eV.", "Between 0.5 and 5 eV, a small sphere of it in water absorbs with its most prominent peak at 0.90 eV, where its cross-section for each volume is 5.8 μm² per μm³ and ε is 2.1 + 3.3i for the polarisation that absorbs most. The sphere's plasmon needs ε₁ near −3.5 and a small ε₂.", "The remaining notes are on the crystal's structure and ground state.", "Its Eu has a moment of about 6 μB, which marks it as trivalent, or nearly so. The real trivalent ion has no moment in its ground state, since its orbital moment, which is left out here, cancels its spin. r²SCAN+rVV10 also puts its one empty majority-spin 4f level at or just above the Fermi level, which closes any real gap or makes it far too narrow.", "The magnetic order is undecided, since the lowest states are too close to rank with confidence.", "r²SCAN puts europium's filled 4f states too high, which often closes a gap, and then makes its magnetic order unreliable. In that functional the crystal's electrons nearly fill whole bands, so the real one may well be a semiconductor.", "r²SCAN+rVV10 can choose the wrong magnetic order in a metal."]}, "run_times": {"this_property": ["r²SCAN+rVV10 single point with independent-particle optics (6 atoms, 1,024 k-points, 60 empty bands, spin-polarised): 3.2 min on 16 vCPUs (AMD EPYC)."]}}